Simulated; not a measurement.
{"formula": "Sr2Pt3ZnSn4", "space_group": "P-4m2", "property": "Bader charges", "method": {"name": "r²SCAN, with Bader's analysis of the density", "program": "our DFT code", "known_error": "In our tests on over 100 crystals, our DFT code's and VASP's mean charges of an element differed by 0.01 e in the median, and by about 0.3 e at most, in perchlorates, where our DFT code's match a calculation with all the electrons."}, "notes": ["Sites are numbered by element in the order of the structure's list, and are given only where an element's atoms differ by 0.05 e or more.", "A Bader charge is not an oxidation state: in a salt it's usually smaller, and in an alloy it also counts how the atoms share the space.", "Our own script averages the atoms' charges, and gives any maximum of the density on a bond between two like atoms of a non-metal or metalloid to those atoms.", "Electrons between the atoms, as in an electride, count as an atom's unless the density has a maximum there.", "The values leave out spin–orbit coupling."], "structure": {"cell": {"a": 4.609, "c": 10.954}, "sites": [["Sr", "2g", 0, 0.5, 0.2453], ["Pt", "1a", 0, 0, 0], ["Pt", "2g", 0, 0.5, 0.6264], ["Zn", "1b", 0.5, 0.5, 0], ["Sn", "1c", 0.5, 0.5, 0.5], ["Sn", "1d", 0, 0, 0.5], ["Sn", "2g", 0, 0.5, 0.8689]], "relaxed_in": "r²SCAN", "starting_structure": "a calculated one from the Alexandria database"}, "values": {"mean_charges_e": {"Sr": 1.43, "Pt": -1.38, "Zn": -0.01, "Sn": 0.32}, "charges_of_unlike_sites_e": {"Pt1": -1.22, "Pt2": -1.46, "Sn1": 0.55, "Sn2": 0.53, "Sn3": 0.1}, "mean_basin_volumes_Å3": {"Sr": 19.4, "Pt": 28.2, "Zn": 18.1, "Sn": 22.8}}, "ground_state": {"method": "r²SCAN", "program": "our DFT code", "energy_above_hull_meV_per_atom": 23, "magnetic_order": "none"}, "run_times": {"this_property": ["Our DFT code, r²SCAN single point with Bader charges (10 atoms, 384 k-points): 37 s on 4 vCPUs (AMD EPYC)."]}}